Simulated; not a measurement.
{"what": "Modifying a surface, as before an etch: added Cl, on bare Ti(0001)", "coverage": "4 Cl atoms in the cell, which is 4.5 per nm², or 1/3 for each (1×1) cell of the unreconstructed face", "series": "The coverage changes, through 1, 3, 4, 6, 9, 12 and 18 in the cell.", "method": "Plane-wave PAW DFT in our DFT code, with a smooth cutoff centred on 570 eV, a shifted 4×4 mesh, a dipole correction, and Gaussian smearing of 0.2 eV, extrapolated to zero. Slabs and gases were relaxed in r²SCAN+rVV10. RPBE and rev-vdW-DF2 are single points on the r²SCAN+rVV10 structures and lattice, and of those only rev-vdW-DF2 has dispersion. The cell keeps the untreated lattice, so a modified layer can be strained. Energies have no zero-point, thermal or spin–orbit terms, and none is a barrier. Each slab's energy had a search for lower electronic states, spin-polarised ones included. Each gas is the lowest of a few shapes, in each functional's own lowest spin, which needn't be the measured ground state.", "starting_surface": "Ti₆₀, over 89.1 Å². The slab was cut from the bulk crystal, with 5 atomic layers. The lowest 2 are held at the bulk's places.", "search": "Basin hopping with short anneals, on the learned potentials PET-MAD-XS and PET-MAD-S (1.6), which have no spin, tried 7,910 structures, with the added atoms on the surface, in its bonds and beneath it. The surface's own atoms could move, but none was added or lost. A structure didn't count if a molecule had come off, if two like added atoms had bonded, if one lay among the held atoms, or if it stood over 6 Å above the starting top. DFT calculated 16 of them and relaxed 8, with PET-MAD-S choosing the optimiser's steps. The lowest in this cell needn't be the real surface's form, nor one that it can reach.", "known_errors": "This kind's check against measurements passed for structures, and missed for energies and levels. In r²SCAN+rVV10, 25 bond lengths of adatoms on metals, Si and Ge were off by a mean 1.3% (0.03 Å), and the commonest site was right in all 30 layers, though for I on Ni(100) the lowest structure was a rebuilt one, and not the measured overlayer. It overbound H, O, Cl and I on metals by a mean 12% of the bond to the free atom (0.41 eV in 14 cases, against a mark of 8%), and by 28% in the four with a halogen. On those 14, rev-vdW-DF2 erred by 12% and RPBE by 5%. They take the lowest calculated coverage, which can be below the measured one. In r²SCAN+rVV10, eight changes of a work function, ionisation energy or electron affinity were off by a mean 38% (0.51 eV, against a mark of 25%), and 11 of 12 measured signs were right. The largest error was 87% (2.6 eV), for O on diamond, where the search found a rebuilt layer that the real surface needn't have. Against nine measured enthalpies of reactions among main-group gases, the bare electronic energies were off by a mean 2% (0.16 eV) in r²SCAN+rVV10, 8% in RPBE, 5% in rev-vdW-DF2 and 2% in HSE06. Against four of tungsten's fluorides, which also lack spin–orbit coupling, r²SCAN+rVV10 overbound by a mean 7% (0.9 eV). Removal energies haven't been checked against measurements, and aren't etch rates. They can jump by several eV between coverages, with how well the hole heals. Of about 1,600 whose remaining atoms another calculation also reached, a fifth were over 10% lower with the rest in its lowest known form. RPBE's removal energies can be far below the others'. In one test each on Si, TiN and HfO₂, relaxing the slabs in RPBE at its own volume raised them by 1, 5 and 19% (up to 0.65 eV), which closed under a fifth of that difference. A second search, twice as hard and from another seed, ended over 0.05 eV a cell above or below the first in 3 of 78 plain overlayers, and in 33 of 76 rebuilt layers. Those 33 differed by a median 3% of the mean reaction energy (0.04 eV), and four by over 10%. On the same structures and one k-point, VASP differed from our DFT code by a mean 0.7% in both 173 reaction energies (0.01 eV) and 100 removal energies (0.03 eV).", "doubts": ["Some of these results are doubtful; see the notes after them."], "lowest_structure_in_r²SCAN+rVV10": "The added atoms lie on the surface, and break none of its back bonds.", "reaction_energies_eV (negative is downhill)": [{"reaction": "1/2 Cl₂(g) → Cl(surface)", "mean_from_the_starting_surface": {"r²SCAN+rVV10": -3.95, "RPBE": -3.24, "rev-vdW-DF2": -3.73}, "methods_on_its_sign": "they agree", "mean_from_3_to_4_in_the_cell": {"r²SCAN+rVV10": -3.89, "RPBE": -3.09, "rev-vdW-DF2": -3.63}}, {"reaction": "Cl(g) → Cl(surface)", "mean_from_the_starting_surface": {"r²SCAN+rVV10": -5.26, "RPBE": -4.54, "rev-vdW-DF2": -5.15}, "methods_on_its_sign": "they agree"}, {"reaction": "HCl(g) → Cl(surface) + 1/2 H₂(g)", "mean_from_the_starting_surface": {"r²SCAN+rVV10": -2.99, "RPBE": -2.34, "rev-vdW-DF2": -2.87}, "methods_on_its_sign": "they agree"}], "taking_off_an_atom": {"about": "The energy to take one atom of the surface into the gas, alone or with ligands from within 5 Å. PET-MAD-S ranked up to 12 unlike atoms that have enough within that reach, mostly with only their own and the nearest others, and DFT relaxed what the easiest of those left behind. That had no further search, so each value is an upper bound on its reaction's energy in this cell. A lone atom was taken from a modified site. Bonds and moves are net changes, since a like atom can drop into the hole. Only these products were tried.", "from_this_surface": [{"leaves_as": "Ti(g)", "its_unpaired_electrons_in_r²SCAN+rVV10": 4, "energy_eV": {"r²SCAN+rVV10": 5.79, "RPBE": 5.37, "rev-vdW-DF2": 6.08}, "methods_on_the_sign": "they agree", "bonds_cut": {"Ti–Ti": 9, "Ti–Cl": 1}, "net_bonds_gained_by_the_rest": {"Ti–Cl": 1}, "atoms_tried": 3, "largest_move_of_the_rest_Å": 1.5, "doubts": ["Some of these results are doubtful; see the notes after them."], "notes_on_the_results": {"doubts": ["It's magnetic in r²SCAN+rVV10 (33.7 μB over all atoms) but hardly or not at all in rev-vdW-DF2, so that may be r²SCAN's known excess of magnetism.", "In rev-vdW-DF2 the program warned of: unconfirmed state."]}}, {"leaves_as": "TiCl₄(g)", "its_unpaired_electrons_in_r²SCAN+rVV10": 0, "energy_eV": {"r²SCAN+rVV10": 8.21, "RPBE": 5.6, "rev-vdW-DF2": 7.53}, "methods_on_the_sign": "they agree", "bonds_cut": {"Ti–Ti": 9, "Ti–Cl": 10}, "its_ligands": "It had 2 of its 4 ligands, and took 2 from other atoms.", "atoms_tried": 3, "largest_move_of_the_rest_Å": 0.14, "doubts": ["Some of these results are doubtful; see the notes after them."], "notes_on_the_results": {"doubts": ["It's magnetic in r²SCAN+rVV10 (41.5 μB over all atoms) but hardly or not at all in rev-vdW-DF2, so that may be r²SCAN's known excess of magnetism.", "In rev-vdW-DF2 the program warned of: unconfirmed state."]}}], "from_the_starting_surface": [{"leaves_as": "Ti(g)", "its_unpaired_electrons_in_r²SCAN+rVV10": 4, "energy_eV": {"r²SCAN+rVV10": 6.17, "RPBE": 5.7, "rev-vdW-DF2": 6.24}, "methods_on_the_sign": "they agree", "bonds_cut": {"Ti–Ti": 9}, "atoms_tried": 1, "largest_move_of_the_rest_Å": 0.1, "doubts": ["Some of these results are doubtful; see the notes after them."], "notes_on_the_results": {"doubts": ["It's magnetic in r²SCAN+rVV10 (41.6 μB over all atoms) but hardly or not at all in rev-vdW-DF2, so that may be r²SCAN's known excess of magnetism.", "In RPBE the program warned of: unconfirmed state.", "In rev-vdW-DF2 the program warned of: unconfirmed state."]}}]}, "the_modified_layer": {"about": "All in r²SCAN+rVV10, as means over each group. For the surface's own atoms, two numbers are the values before and after the modification. Bonds are judged by distance. A back bond joins two of the starting surface's atoms, other than H and terminal groups, and counts as broken once it's 25% longer or another atom has gone into it. ICOHP (more negative for a stronger covalent bond, and not a bond energy) and the bond order ICOBI come from our DFT code's own, still provisional projection, and compare only between bonds of the same elements. Bader's charges are left out where their basins are in doubt. Löwdin's depend on the projection, and show only trends.", "added_atoms": [{"atoms": "4 Cl, bonded to 3 Ti, in an fcc hollow", "height_over_those_Å": 1.79, "Löwdin_charge_e": -0.31, "Cl–Ti": {"length_Å": 2.492, "range_Å": [2.46, 2.54], "ICOHP_eV": -2.08, "ICOBI": 0.31}}], "lowest_and_highest_added_atom_over_the_starting_top_Å": [1.81, 1.81], "mean_distance_to_the_nearest_like_added_atom_Å": {"Cl": 3.32}, "the_surface's_atoms": [{"atoms": "8 Ti, bonded to 1 Cl of the added atoms", "rise_Å": -0.03, "change_of_Löwdin_charge_e": 0.07, "size_of_the_Hirshfeld_moment_μB": [1.35, 0.79], "back_bonds_an_atom": {"before": 9.0, "kept": 9.0}, "kept_back_bonds": {"to": "Ti", "length_Å": [2.878, 2.878], "ICOHP_eV": [-1.28, -1.23], "ICOBI": [0.433, 0.409]}}, {"atoms": "2 Ti, bonded to 2 Cl of the added atoms", "rise_Å": 0.12, "change_of_Löwdin_charge_e": 0.15, "size_of_the_Hirshfeld_moment_μB": [1.35, 0.8], "back_bonds_an_atom": {"before": 9.0, "kept": 9.0}, "kept_back_bonds": {"to": "Ti", "length_Å": [2.878, 2.917], "ICOHP_eV": [-1.28, -1.13], "ICOBI": [0.433, 0.379]}}], "broken_back_bonds_in_the_cell": 0, "the_cell's_net_and_summed_absolute_moments_μB": {"before": [30.19, 42.5], "after": [24.7, 35.0], "note": "20.5 of that last sum lies on the held atoms at the slab's back, and not in the modified layer."}}, "levels_eV": {"work_function_before_and_after": {"r²SCAN+rVV10": [4.11, 4.05], "RPBE": [4.09, 3.96], "rev-vdW-DF2": [4.6, 4.31]}, "its_change": {"r²SCAN+rVV10": -0.06, "RPBE": -0.13, "rev-vdW-DF2": -0.29}}, "other_structures": {"others_that_r²SCAN+rVV10_relaxed_to_within_0.01_to_0.2_eV_a_cell": 4, "some_with_other_sites_or_bonds (which needn't be the next lowest)": [{"r²SCAN+rVV10_energy_above_this_one_eV_a_cell": 0.58, "added_atoms": "4 Cl bonded to 3 Ti. Broken bonds of the surface's own: 20. New ones: 19."}]}, "structure": {"about": "Relaxed in r²SCAN+rVV10, in Cartesian Å, and without its 36 deepest atoms.", "cell": [[10.141, 0.0, 0.0], [-5.071, 8.783, 0.0], [0.0, 0.0, 29.0]], "added": ["Cl -0.16 5.97 13.06", "Cl -4.89 8.70 13.06", "Cl 7.45 1.58 13.06", "Cl 2.72 4.31 13.06"], "others": ["Ti 0.82 4.35 11.37", "Ti 3.36 8.74 11.37", "Ti 0.87 1.47 11.26", "Ti 0.84 7.34 11.26", "Ti 3.40 5.86 11.26", "Ti -1.70 2.95 11.26", "Ti -1.76 5.86 11.19", "Ti 5.85 1.47 11.19", "Ti 3.42 2.87 11.19", "Ti -4.18 7.26 11.19", "Ti 5.95 4.44 11.16", "Ti 3.41 0.05 11.16", "Ti 1.67 5.83 9.08", "Ti 9.28 1.44 9.08", "Ti -0.81 4.39 9.06", "Ti 1.73 8.78 9.06", "Ti 4.21 7.35 9.06", "Ti 1.67 2.96 9.06", "Ti 1.70 0.02 9.03", "Ti 4.23 4.41 9.03", "Ti -0.83 7.34 9.03", "Ti 6.77 2.94 9.03", "Ti 4.23 1.47 8.93", "Ti -3.37 5.86 8.93"]}, "notes_on_the_results": {"doubts": ["It's magnetic in r²SCAN+rVV10 (35.0 μB over all atoms) but hardly or not at all in rev-vdW-DF2, so that may be r²SCAN's known excess of magnetism.", "In RPBE the program warned of: unconfirmed state.", "In rev-vdW-DF2 the program warned of: unconfirmed state.", "Of the starting surface: It's magnetic in r²SCAN+rVV10 (42.5 μB over all atoms) but hardly or not at all in rev-vdW-DF2, so that may be r²SCAN's known excess of magnetism.", "Of the starting surface: In RPBE the program warned of: unconfirmed state.", "Of the starting surface: In rev-vdW-DF2 the program warned of: unconfirmed state."]}, "run_times": ["r²SCAN+rVV10 relaxation of the starting surface in our DFT code, with other functionals' single points (60 atoms): 4,420 s on 32 vCPUs (AMD EPYC).", "r²SCAN+rVV10 relaxations of a gas in our DFT code, with other functionals' single points, 6 runs (1 to 5 atoms): 29 to 350 s each on 8 vCPUs (AMD EPYC).", "relaxations with the treatment undone, on the learned potential PET-MAD-S (1.6): 19 s on 32 vCPUs (AMD EPYC).", "r²SCAN+rVV10 relaxations of the surfaces that products leave behind, in our DFT code, with other functionals' single points, 2 runs (59 to 63 atoms): 4,651 to 16,328 s each on 32 vCPUs (AMD EPYC, Intel Xeon).", "basin hopping on the learned potentials PET-MAD-XS and PET-MAD-S (1.6), 2 runs (64 atoms): 608 to 641 s each on 16 vCPUs (AMD EPYC, Intel Xeon).", "r²SCAN+rVV10 relaxations of a coverage's candidates in our DFT code, with other functionals' single points (64 atoms): 12,750 s on 32 vCPUs (AMD EPYC)."]}